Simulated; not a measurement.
{"formula": "BaLa2Ru", "space_group": "R3m", "property": "relaxed structure and formation energy", "method": {"name": "r²SCAN", "program": "dft", "known_error": "On alloys and other crystals with few anions or none in our tests, it missed measured formation enthalpies by 0.05 eV per atom and volumes by 1.5% on average. Its competing phases and elements may have used any of our builds. Put on one zero, their energies agreed within 0.13 meV per atom in nine of ten, but about one magnetic run in fifty ended in another state."}, "notes": ["A learned potential took the relaxation's first steps, and DFT finished it. No distortion of lower symmetry was looked for, except any that an order of spins or orbitals brings, so the crystal may be unstable against one.", "The hull is built from a list of measured and predicted phases of these elements, in the same method. Most of those were relaxed by a learned potential and then loosely by DFT, which in a few left the potential's cell as it was.", "In our tests the cohesive energies of 22 transition metals missed by 0.4 eV per atom on average, and a compound carries its elements' errors in proportion.", "The states at the Fermi level are averaged over about 0.1 eV.", "A label such as La1 counts that element's sites, in the structure's order.", "The formation energy is relative to bcc Ba, double hcp La and hcp Ru.", "r²SCAN can give a metal moments that are too large, or that the real one lacks, and can choose the wrong order."], "structure": {"cell": {"a": 4.278, "c": 29.659}, "sites": [["Ba", "3a", 0, 0, 0], ["La", "3a", 0, 0, 0.2174], ["La", "3a", 0, 0, 0.4543], ["Ru", "3a", 0, 0, 0.8356]], "relaxed_in": "r²SCAN", "before_relaxation": {"source": "a calculated one from the Alexandria database", "space_group": "R3m", "cell": {"a": 4.239, "c": 29.885}, "sites": [["Ba", "3a", 0, 0, 0], ["La", "3a", 0, 0, 0.2174], ["La", "3a", 0, 0, 0.4527], ["Ru", "3a", 0, 0, 0.8355]]}}, "values": {"formation_energy_eV_per_atom": -0.174, "energy_above_hull_meV_per_atom": 66, "cohesive_energy_eV_per_atom": 4.22, "band_gap_eV": 0.0, "states_at_fermi_level_per_eV_per_atom": 0.44, "unenhanced_sommerfeld_coefficient_mJ_per_K2_per_mol_of_atoms": 1.03, "density_g_per_cm3": 5.47, "volume_Å3_per_atom": 39.17, "magnetic_order": "ferromagnetic", "kind_of_order_is_decided_in_this_method": true, "net_moment_μB_per_formula_unit": 0.06, "dimensions_of_bonding": 3, "is_polar": true, "nearest_neighbours_Å": {"La–Ru": 2.85, "Ba–La": 4.23}, "neighbours": {"Ba": "6 La (3 at 4.23 and 3 at 4.36 Å) and 6 Ba at 4.28 Å", "La1": "3 Ru at 2.86 Å, 3 La at 3.78 Å and 3 Ba at 4.23 Å", "La2": "3 Ru at 2.85 Å, 3 La at 3.78 Å and 3 Ba at 4.36 Å [6 more La at 4.28 Å]", "Ru": "6 La (3 at 2.85 and 3 at 2.86 Å) [octahedron, angles 83 to 97°]"}, "lowest_mixture_of_other_formulas": [{"formula": "La2Ru", "space_group": "Pnma", "share_of_atoms": 0.75, "formation_energy_eV_per_atom": -0.319, "structure_is_from": "OQMD"}, {"formula": "Ba", "share_of_atoms": 0.25}], "energy_above_that_mixture_meV_per_atom": 66}, "notes_on_the_results": {"notes": ["Another structure of this formula, one from Alexandria in space group Pmmn, lies 29 meV per atom below the crystal. That structure has a formation energy of −0.203 eV per atom and 38.7 Å³ per atom, and is listed with 8 atoms in its primitive cell. On its own mesh of k-points, that structure's gap is zero in r²SCAN."]}, "run_times": {"relaxation_and_ground_state": ["The learned potential PET-MAD, first guess at the structure, which DFT may not use (4 atoms): 10 s on 4 vCPUs (AMD EPYC).", "r²SCAN single point, 6 runs: from 11 s (4 atoms, 256 k-points, light settings) to 84 s (8 atoms, 128 k-points, spin-polarised, light settings) on 4 vCPUs (Intel Xeon), summing to 4.8 min.", "r²SCAN single point, 2 runs (8 atoms, 128 k-points, spin-polarised, light settings): 65 to 75 s each on 16 vCPUs (Intel Xeon).", "r²SCAN relaxation, 4 runs (4 atoms): from 40 s (1,728 k-points, 5 steps) to 4.0 min (1,728 k-points, spin-polarised, 6 steps) on 16 vCPUs (Intel Xeon), summing to 7.3 min.", "r²SCAN relaxation (4 atoms, 338 k-points, 5 steps): 38 s on 4 vCPUs (Intel Xeon).", "r²SCAN single point with band energies (4 atoms, 1,728 k-points, bands at 156 k-points, spin-polarised): 88 s on 16 vCPUs (Intel Xeon).", "Together these used 3.3 vCPU-hours."]}}